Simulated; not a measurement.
{"formula": "Cr5Si3", "space_group": "I4/mcm", "property": "relaxed structure and ground state", "method": {"name": "RPBE", "program": "dft", "in_general": "The crystal is relaxed with density functional theory in a plane-wave PAW code, using RPBE, a GGA functional, with spin. DFT starts from a learned potential's guess (PET-MAD or PET-OMat) where that lies near the starting structure, and from the starting structure too where the guess goes far. A few collinear magnetic orders are tried wherever a moment survives, and the relaxation keeps the starting symmetry unless such an order lowers it. All this is at 0 K, for perfectly ordered crystals, without zero-point energy, spin–orbit coupling, a Hubbard U or long-range dispersion forces."}, "values": {"volume_Å3_per_atom": 12.0, "density_g_per_cm3": 5.96, "formation_energy_eV_per_atom": -0.271, "band_gap_eV": 0.0, "magnetic_order": "antiferromagnetic", "net_spin_moment_μB_per_formula_unit": 0.0, "largest_atomic_spin_moment_μB": 0.24}, "structure": {"cell": {"a": 9.125, "c": 4.611}, "sites": [["Cr", "4b", 0, 0.5, 0.25], ["Cr", "16k", 0.0762, 0.228, 0], ["Si", "4a", 0, 0, 0.25], ["Si", "8h", 0.1672, 0.6672, 0]], "relaxed_in": "RPBE", "starting_structure": "a measured one from the Crystallography Open Database", "before_relaxation": {"space_group": "I4/mcm", "cell": {"a": 9.17, "c": 4.636}, "sites": [["Cr", "4b", 0, 0.5, 0.25], ["Cr", "16k", 0.075, 0.224, 0], ["Si", "4a", 0, 0, 0.25], ["Si", "8h", 0.165, 0.665, 0]]}}, "measured": ["Measured at an unlisted temperature: a = 9.170 Å and c = 4.636 Å (Dauben et al., Journal of Physical Chemistry 60, 443, 1956; COD 1527284). The relaxed volume is 1.5% smaller. In the measured cell, the relaxed fractional coordinates put every atom within 0.04 Å of its measured place."], "notes_on_the_results": {"notes": ["Relaxed Cr₅Si₃: space group I4/mcm, 16 atoms in the primitive cell, 12.00 Å³ per atom, 5.96 g/cm³", "Neighbours: Cr1 has 10 Cr (2 at 2.31 and 8 at 2.82 Å) and 4 Si at 2.45 Å. Cr2 has 6 Si at 2.41 to 2.63 Å and 9 Cr at 2.53 to 3.10 Å. Si1 has 2 Si at 2.31 Å and 8 Cr at 2.48 Å. Si2 has 10 Cr at 2.41 to 2.63 Å.", "Formation energy: −0.271 eV per atom, from antiferromagnetic bcc Cr (space group Im-3m) and Si (space group Fd-3m).", "Magnetism: undecided, since the lowest states are too close to rank with confidence. The results here are for one of them, which is antiferromagnetic, with no net moment. Spins are parallel out to 2.53 Å, and opposed in all of the Cr2–Cr2 pairs at 2.69 Å and in all at 3.02 Å. The spins form alternating (001) layers, 2.3 Å apart. The moments within atomic spheres, whose radii are about 0.4 of each atom's shortest bond and so grow with it, are Cr2 ±0.24 μB. DFT often gives a metal weak moments that the real one lacks, so these may not be real.", "This is the lowest state found from 16 collinear starts. On the structure relaxed from parallel spins, rougher runs with fewer k-points give the states these energies in meV per magnetic atom, by the share of Cr2–Cr2 pairs that are opposed: this order (none at 2.53 Å, all at 2.69 Å and all at 3.02 Å), −0.6; no moments, 0. With the full k-points, and relaxed only where that promised a gain, this state lies 0.7 meV per magnetic atom below the state without moments. Relaxing this order promised next to no gain, so its structure is the one to which the parallel start relaxed. The atoms that count as magnetic here are 4/5 of the Cr.", "Band gap (RPBE): none, so it is a metal. The density of states at the Fermi level, averaged over about 0.1 eV, is 0.86 per eV per atom."]}, "run_times": {"this_calculation": ["RPBE single point, 17 runs: from 8 s (16 atoms, 160 k-points, light settings) to 66 s (32 atoms, 80 k-points, spin-polarised, light settings) on 4 vCPUs (AMD EPYC), summing to 8.4 min.", "RPBE single point, 3 runs (spin-polarised): from 13 s (32 atoms, 80 k-points, light settings) to 39 s (32 atoms, 324 k-points) on 16 vCPUs, summing to 71 s.", "RPBE relaxation, 5 runs (16 atoms, spin-polarised): from 10 s (192 k-points, 6 steps) to 17 s (160 k-points, 8 steps) on 16 vCPUs (AMD EPYC), summing to 65 s.", "RPBE single point with band energies (32 atoms, 324 k-points, bands at 84 k-points, spin-polarised): 65 s on 16 vCPUs (AMD EPYC).", "Together these used 87 vCPU-minutes."]}}